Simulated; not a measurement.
{"formula": "SnSi2As4", "space_group": "P-42m", "property": "effective masses", "method": {"name": "r²SCAN without spin–orbit coupling or phonons, as the bare bands' conductivity masses, averaged over each edge's carriers at 300 K", "program": "The DFT code and BoltzTraP2 26.3.1", "known_error": "Our tests don't cover masses that fail their checks, or that are from a gap under 0.1 eV."}, "notes": ["Carrier masses, by BoltzTraP2 on the DFT code's bands in r²SCAN without spin–orbit coupling, whose gap is 0.08 eV. They are averaged over the carriers in all of a band edge's valleys at 300 K, with one relaxation time. Below, k is in the reciprocal axes of the conventional cell. The figures in these notes are only a guide, and aren't given as values."], "caution": "Some of these results are doubtful; see the notes after them.", "structure": {"cell": {"a": 5.406, "c": 5.717}, "sites": [["Sn", "1a", 0, 0, 0], ["Si", "2f", 0.5, 0, 0.5], ["As", "4n", 0.2889, 0.2889, 0.2479]], "relaxed_in": "r²SCAN", "starting_structure": "a calculated one from the Alexandria database"}, "values": {"electron_mass_mₑ": null, "hole_mass_mₑ": null}, "ground_state": {"method": "r²SCAN", "program": "dft", "energy_above_hull_meV_per_atom": 69, "magnetic_order": "none"}, "notes_on_the_results": {"notes": ["Electrons, whose edge lies at Γ: 0.16 mₑ in the ab plane and 0.21 along c, with a harmonic mean of 0.17. Their density-of-states mass, with all bands and valleys, is 0.16 mₑ. At the edge's own wavevector, the next band lies 0.92 eV higher. Among the states within 0.1 eV of the edge, that vertical distance falls to about 0.82 eV.", "Holes, whose edge lies at a point near k = (0.31, 0.31, 0): 0.29 mₑ in the ab plane and 1.56 along c, with a harmonic mean of 0.40. Their density-of-states mass, with all bands and valleys, is 1.70 mₑ. At the edge's own wavevector, the next band lies 1.43 eV lower. Among the states within 0.1 eV of the edge, that vertical distance falls to about 0.25 eV.", "With a gap under 0.1 eV the masses are unsure, since a slight error in the levels could close it, or change a light mass greatly.", "The remaining notes are on the crystal's structure and ground state.", "In r²SCAN, a gap as narrow as this crystal's is often half the real one, or less."]}, "run_times": {"this_property": ["r²SCAN single point with band energies, 2 runs (7 atoms, 128 k-points): 7 s (bands at 1 k-point) and 9 s (bands at 45 k-points) on 4 vCPUs (AMD EPYC).", "r²SCAN single point with band energies, 5 runs (7 atoms, 128 k-points): from 9 s (bands at 256 k-points) to 14 s (bands at 320 k-points) on 16 vCPUs (AMD EPYC), summing to 57 s.", "BoltzTraP2, band interpolation and Boltzmann transport (7 atoms, 4 bands, 715 irreducible k-points): 22 s on 4 vCPUs (AMD EPYC).", "Together these used 18 vCPU-minutes."]}}